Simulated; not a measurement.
{"formula": "Sr2O(CN2)", "space_group": "R-3m", "property": "point defect", "of": {"defect": "F on O's site"}, "method": {"name": "DD-RSH-CAM supercell at one k-point, with the atoms held where r²SCAN left them after a search in PBEsol, and corrected for its size", "program": "VASP 6.6.1, with our DFT code for the band gap and the permittivities, and pydefect 0.10.1 for the correction", "known_error": "Seventeen donors' levels were 0.19 eV from measured ones on average, but the six deeper than 0.1 eV were 0.4 off and the worst 1.7."}, "notes": ["Charges from +1 to −1 were calculated, in a supercell of 48 atoms whose images lie 9.9 Å apart. There, at one mean-value k-point, away from Γ, VASP relaxed eleven defect structures with PBEsol, and then, with r²SCAN, the best at each charge that the defect held. A relaxation stops, often at its first step in the second functional, once it is predicted to gain under 4 meV more in the first or 8 meV in the second, and that gain is counted. One that runs out of steps may have up to 50 meV left. The size correction (after Kumagai and Oba) uses a static permittivity of 10.6 to 11.8 by axis.", "VASP then ran DD-RSH-CAM on four of the defect's structures and on the perfect cell, with the atoms held. Those are the states that were stable in r²SCAN or might become so, and the hybrid hasn't tested any other charge. The valence-band top is the perfect cell's highest level, moved by r²SCAN's step from its k-point to the true top, and the gap of 6.4 eV is DD-RSH-CAM's by our DFT code. DD-RSH-CAM's share of exact exchange falls from 100% at short range to 31% at long range, which is the inverse of the crystal's electronic permittivity, and is half way between at 0.4 Å.", "Only the nearest neighbours are listed, so longer bonds may be left out.", "In our tests on nine oxides of Zn, Cd or main-group metals, DD-RSH-CAM's gap was always wider than the measured one, by 0.7 eV on average. So this gap may be too wide, and levels may lie nearer one edge or both than is given.", "The remaining notes are on the crystal's structure and ground state.", "The gap in r²SCAN is typically 20 to 30% too narrow, by our tests."], "caution": "Some of these results are doubtful; see the notes after them.", "values": {"host_band_gap_eV": 6.39, "stable_charges": [1, 0, -1], "further_charges_may_be_stable": true, "transition_levels": [{"charges": "+1/0", "above_valence_band_eV": 5.45, "below_conduction_band_eV": 0.95}, {"charges": "0/-1", "above_valence_band_eV": 6.01, "below_conduction_band_eV": 0.38}]}, "structure": {"cell": {"a": 3.806, "c": 24.217}, "sites": [["Sr", "6c", 0, 0, 0.2268], ["C", "3a", 0, 0, 0], ["O", "3b", 0, 0, 0.5], ["N", "6c", 0, 0, 0.0507]], "relaxed_in": "r²SCAN", "starting_structure": "a calculated one, made by putting other elements into a structure from the Materials Project or the Crystallography Open Database and relaxing it with the learned potential PET-OMat"}, "ground_state": {"method": "r²SCAN", "program": "our DFT code", "energy_above_hull_meV_per_atom": 27, "magnetic_order": "none"}, "notes_on_the_results": {"notes": ["As the Fermi level rises through the gap, the defect's charge goes from +1 to 0, then −1. (+1/0) lies 5.45 eV above the valence-band top and 0.95 eV below the conduction-band bottom. (0/−1) lies 6.01 eV above the valence-band top and 0.38 eV below the conduction-band bottom.", "Counting from the valence-band top, the study from r²SCAN's energies, in HSE06's gap of 4.9 eV, has (+1/0) at 4.29 eV. That puts (+1/0) 0.63 eV below HSE06's conduction-band bottom. That study's energy at a charge of 0 isn't plain r²SCAN's, whose self-interaction tends to spread a carrier. The trapped electron's energy is taken from its orbital, as calculated in the same structure without that carrier. Not all of that study's levels are settled.", "At a charge of +1, it has 6 Sr at 2.76 Å, where O had 6 Sr at 2.64 Å. At a charge of 0, with one unpaired electron and 59% of the atoms' spin on three Sr, it has 4 Sr at 2.40 to 2.72 Å, where O had 6 Sr at 2.64 Å (of which 2 Sr are now 3.30 to 3.43 Å away), and lies 0.7 Å off the site. At a charge of −1, it has 4 Sr at 2.33 to 2.67 Å, where O had 6 Sr at 2.64 Å (of which 2 Sr are now 3.47 to 3.68 Å away), and lies 0.9 Å off the site.", "With self-interaction taken out, the study in r²SCAN traps an electron 0.63 eV from the conduction-band bottom, at a charge of 0. Methods can differ by half an eV or more on such a carrier, even on one structure.", "At a charge of −1 the extra electrons spread widely from each of the search's usual starting structures that settled in PBEsol, whose conduction band lies too low. So four distorted starting structures were relaxed again at a k-point where that band lies 0.13 eV higher. The lowest structure that kept those electrons localised was relaxed in r²SCAN at the usual k-point, and kept them there too.", "No starting structure put a second electron into the first one's distortion, so a state with two may lie lower than any here, which would deepen its level or add one."]}, "run_times": {"this_property": ["Our DFT code, r²SCAN DFPT permittivity and Born charges with their ground state (6 atoms, 100 k-points, further k-points of its own for the field's response): 15 s on 4 vCPUs (AMD EPYC).", "Our DFT code, RPA@r²SCAN dielectric matrix at one q-point with its ground state (6 atoms, 4 k-points, 909 empty bands, 150 eV screening cutoff): 6 s on 16 vCPUs (Intel Xeon).", "Our DFT code, DD-RSH-CAM single point (6 atoms, 50 k-points): 12 s on 16 vCPUs (Intel Xeon).", "Our DFT code, DD-RSH-CAM's screened stand-in single point with band energies (6 atoms, 50 k-points, bands at 2 k-points): 12 s on 16 vCPUs (AMD EPYC).", "Our DFT code, r²SCAN single point (6 atoms, 100 k-points): 4 s on 4 vCPUs (AMD EPYC).", "Our DFT code, HSE06 single point with band energies (6 atoms, 50 k-points, bands at 2 k-points): 16 s on 16 vCPUs (AMD EPYC).", "Our DFT code, r²SCAN single point with band energies (6 atoms, 256 k-points, bands at 4 k-points): 6 s on 4 vCPUs (AMD EPYC).", "Our DFT code, r²SCAN DFPT Γ-point phonons, permittivity and Born charges with their ground state (6 atoms, 100 k-points, further k-points of its own for the field's response): 22 s on 4 vCPUs (AMD EPYC).", "pydefect, finite-size charge corrections, 17 runs: 2 to 3 s each on 4 vCPUs, summing to 42 s.", "Its runs, timed or not, include those on the perfect crystal, and the semilocal search for the defect's structures."]}}